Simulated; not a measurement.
{"material": "amorphous SiO₂/largely crystalline HfO₂ with an oxide layer of Ta, at 10.9×10¹⁴ cations/cm²", "family": "thinner and thicker dipole layers between amorphous silica and largely crystalline hafnia", "design": {"dopant": "Ta", "codopant": null, "share": 50, "cations": 12}, "added_cations_1e14_per_cm2": {"Ta": 10.88}, "method": "Learned potentials made this structure. NEP89 quenched the two films, and PET-MAD relaxed them, and then, with every mass set to 25 u, melted the middle of the stack at 5000 K, held it at 3200 K for 4.5 ps, cooled it to 1400 K in 9 ps and then to 100 K, and relaxed it. r²SCAN at 500 eV (PAW, Γ point, dipole correction) then relaxed it for up to 12 steps, towards 0.12 eV/Å. Atoms tagged 0 stayed where the potentials put them, and those tagged 2 moved as one body. The undoped stacks' and crystalline oxides' values were calculated beforehand in the DFT code, with the same PAW files. A threshold shift is the vacuum step of a blank, which is the same stack with a layer of HfO₂, less this stack's. The blank's layer has as many cations as this one. What HSE06 adds to the blank is taken from a blank with eight. No cell was tested for whether bonds still join the silica to the hafnia.", "check_against_measurements": "At this dose the method failed its check. With La, Al and Y, mean shifts from the blank were 0.37 V off, where predicting no shift gives 0.29, though the three came out in the measured order. From the stack with no layer, which wasn't the check's zero, they were 0.20 V off. The measured values were interpolated or scaled from other doses, and the other elements and quantities are unchecked at this one. Measured with Ta alone, in other stacks: about +0.1 V from a cap of unknown dose (Sato et al., VLSI Symposium 2008).", "limits": "There is no silicon channel, gate metal or fixed charge, and the layer was put at the interface by hand. The potentials have no explicit long-range electrostatics. PET-MAD's energies favour large dipoles more than r²SCAN's do, so it probably exaggerates differences between layers. The slab's free faces can set its gap. The melt's height is fixed by an assumed volume for each oxide, which the added thickness mostly repeats.", "note": "This is one small glass. Its step scatters from glass to glass by 0.6 to 1.2 V, depending on the layer, so only the mean of many is a prediction. A state's shares are as the DFT code divides it among the atoms, and another division would give other shares.", "zero_of_the_shifts": "The blank only adds HfO₂ to HfO₂, which should shift nothing, yet its vacuum step lies 0.41 ± 0.05 V from that of the stack with no layer, for an unknown cause. So the zero of these shifts is unsure by about that much, and those from the blank were mostly more negative than the measured ones. This layer's mean shift is negative from the blank and positive from the stack with no layer, so the calculation doesn't show which way it moves a threshold.", "threshold_shift_of_all_cells_V": {"mean": -0.365, "standard_error": 0.061, "cells": 128, "mean_from_the_stack_with_no_layer": 0.045}, "r2SCAN": {"vacuum_step_hafnia_less_silica_eV": -1.373, "slab_gap_eV": 3.59, "highest_filled_state_shares": {"O": 0.94, "Si": 0.0, "Hf": 0.04, "Ta": 0.02}, "lowest_empty_state_shares": {"O": 0.32, "Si": 0.02, "Hf": 0.01, "Ta": 0.65}, "threshold_shift_V": -0.482, "largest_force_left_eV_per_angstrom": 0.265, "dopants": {"Ta": {"effective_coordination_number": 4.94, "oxygen_bond_angstrom": 1.934, "share_of_its_oxygens_on_Si": 0.33, "share_of_its_oxygens_on_Hf": 0.33}}, "Si_O_Si_bridges": 41, "oxygens_on_one_Si": 14, "O_O_bonds": 0}, "structure_from_the_learned_potentials": {"cell_angstrom": [10.5, 10.5, 32.0], "elements": "O O Si O O Si O Si Si O O O Si O O O O O O O O O O Si O O O O O Si Si O Si Si O O O O Si O O O O Si Si O Si Si Si O O Si Si O Si O O O Si O O O Si O Si O O Si O O O Si O O Hf O O O Hf O Hf O O O O O O Hf O O Hf O O O O O Hf O Hf O Hf O Hf O Hf Hf O Hf Hf Hf O Hf O O Hf O O Hf O Hf O Hf O O O O O O O O Hf Hf O Hf O O O O Hf O Hf O O O O O Ta O O O Ta Ta O O O Ta O O O O O Ta O O O O O Ta Ta O Ta Ta O O O O Ta Ta Ta O O O O O O O", "tags": "101110010000011110111100011001100101111000100010100000101101001000011010121221211211122112111121122211222212222121212122112212211112111222211212111111111111111111111111111111111111111111", "positions_angstrom": [[6.984, 6.96, 14.152], [4.267, 9.809, 9.06], [6.445, 2.936, 11.498], [9.54, 1.802, 11.784], [3.465, 9.933, 12.577], [1.011, 0.326, 7.012], [6.202, 9.382, 7.139], [0.947, 0.388, 13.881], [4.406, 6.244, 7.481], [1.91, 1.123, 5.911], [3.037, 5.492, 7.872], [6.726, 3.792, 5.451], [10.164, 8.204, 6.9], [0.049, 4.24, 11.747], [7.75, 3.704, 12.164], [1.936, 1.638, 13.336], [8.713, 10.044, 10.707], [7.624, 4.59, 7.87], [0.802, 9.923, 12.591], [3.036, 1.05, 10.607], [6.944, 1.402, 11.236], [2.148, 9.075, 10.498], [8.337, 10.475, 8.13], [10.288, 6.881, 9.441], [7.386, 8.302, 9.178], [1.817, 3.954, 9.636], [5.416, 9.704, 16.81], [5.408, 3.419, 7.733], [9.9, 5.67, 8.435], [2.115, 9.086, 12.108], [6.209, 8.102, 13.221], [10.489, 1.35, 7.718], [3.357, 1.663, 6.438], [1.39, 4.863, 10.935], [8.288, 2.269, 6.798], [2.672, 5.116, 11.931], [1.015, 6.326, 10.327], [9.335, 2.479, 16.592], [8.098, 8.518, 10.631], [9.252, 4.658, 5.948], [2.946, 2.609, 7.718], [0.332, 9.541, 6.286], [4.555, 0.774, 19.251], [2.288, 4.052, 8.047], [7.985, 3.82, 6.479], [8.599, 2.178, 9.434], [8.477, 1.14, 10.764], [4.647, 9.438, 7.518], [2.805, 10.255, 9.596], [0.233, 6.815, 6.264], [1.908, 10.267, 8.236], [6.268, 4.406, 8.722], [8.918, 1.454, 8.036], [4.84, 5.424, 6.115], [9.352, 3.312, 12.387], [10.433, 8.205, 8.514], [1.686, 10.003, 15.014], [6.227, 3.832, 10.187], [7.622, 9.087, 7.793], [9.229, 7.355, 10.615], [4.16, 0.255, 6.665], [5.475, 5.844, 8.69], [9.051, 1.966, 15.052], [4.175, 7.852, 7.271], [10.364, 5.351, 6.903], [8.543, 8.26, 6.74], [1.026, 4.237, 7.046], [1.375, 10.058, 16.612], [4.965, 2.682, 12.142], [4.233, 2.712, 5.521], [7.082, 8.348, 11.875], [5.255, 3.833, 6.136], [8.834, 6.026, 21.001], [6.742, 0.733, 26.488], [7.169, 2.48, 22.39], [6.745, 4.233, 26.498], [1.491, 0.731, 26.489], [4.313, 3.852, 19.065], [2.786, 9.474, 26.12], [5.87, 5.966, 20.979], [7.251, 5.983, 22.436], [9.512, 2.481, 24.729], [5.629, 0.706, 22.751], [0.5, 2.464, 21.148], [5.854, 2.483, 20.777], [9.183, 7.733, 26.541], [6.79, 5.98, 24.537], [4.604, 4.225, 21.222], [5.749, 4.162, 22.883], [6.787, 9.483, 24.531], [1.861, 5.867, 22.33], [0.456, 0.71, 22.94], [2.971, 7.604, 22.416], [5.644, 7.862, 22.772], [6.791, 2.49, 24.535], [1.001, 5.245, 20.519], [9.731, 4.132, 21.11], [1.539, 5.977, 24.537], [2.789, 2.477, 26.122], [6.743, 7.734, 26.49], [7.118, 9.501, 22.415], [8.254, 4.21, 22.63], [8.038, 9.48, 26.115], [4.259, 9.476, 24.729], [0.125, 0.731, 25.015], [8.039, 2.479, 26.119], [0.577, 9.526, 21.026], [8.039, 5.98, 26.122], [2.787, 5.975, 26.124], [0.124, 7.73, 25.016], [3.932, 7.727, 26.547], [2.403, 4.765, 19.02], [3.937, 4.226, 26.549], [8.203, 0.73, 22.712], [5.373, 7.728, 25.019], [0.464, 7.584, 22.791], [4.261, 5.978, 24.736], [9.753, 0.75, 21.22], [1.49, 7.727, 26.492], [0.128, 4.23, 25.019], [3.049, 4.28, 22.647], [1.915, 9.426, 22.448], [9.183, 0.728, 26.54], [9.51, 9.481, 24.723], [7.146, 4.329, 15.813], [3.931, 0.722, 26.542], [1.541, 2.487, 24.535], [2.975, 0.692, 22.709], [8.544, 2.452, 20.893], [7.751, 8.775, 18.142], [4.532, 7.675, 21.023], [5.378, 4.23, 25.023], [0.425, 4.327, 22.879], [1.879, 2.474, 22.515], [6.134, 9.445, 14.159], [4.264, 2.48, 24.735], [1.537, 9.478, 24.533], [9.187, 4.228, 26.542], [5.373, 0.728, 25.017], [8.204, 7.79, 22.709], [9.694, 7.904, 21.229], [1.494, 4.23, 26.497], [9.715, 3.869, 18.76], [9.511, 5.98, 24.733], [2.818, 6.437, 17.885], [10.286, 7.647, 19.266], [8.467, 4.381, 17.36], [4.658, 5.058, 14.24], [5.952, 9.535, 20.685], [1.784, 5.354, 14.336], [3.812, 7.737, 17.065], [3.247, 6.277, 13.414], [1.485, 4.34, 17.183], [5.342, 1.891, 16.734], [6.946, 0.886, 18.622], [0.367, 2.236, 18.128], [5.499, 6.626, 16.709], [7.009, 3.649, 18.347], [4.567, 1.122, 14.206], [8.488, 6.225, 17.633], [8.55, 9.524, 20.893], [4.37, 0.746, 21.225], [10.05, 0.794, 14.558], [2.569, 9.185, 17.267], [9.399, 3.15, 13.995], [10.115, 0.974, 19.163], [7.532, 1.321, 15.024], [0.844, 5.524, 15.914], [9.487, 7.973, 17.711], [3.392, 5.874, 20.62], [3.591, 1.32, 12.472], [6.176, 9.674, 18.661], [3.466, 9.546, 21.001], [2.098, 7.642, 12.764], [9.676, 4.864, 15.795], [4.79, 8.171, 18.885], [6.076, 5.705, 15.231], [5.591, 2.368, 18.526], [5.846, 0.482, 15.349], [3.389, 7.284, 15.277], [10.382, 9.558, 17.076], [1.405, 1.14, 16.965], [0.278, 7.205, 16.454], [4.792, 7.388, 12.86], [3.426, 2.418, 21.127], [1.815, 2.844, 19.076]]}, "structure_after_r2SCAN": {"cell_angstrom": [10.5, 10.5, 32.0], "elements": "O O Si O O Si O Si Si O O O Si O O O O O O O O O O Si O O O O O Si Si O Si Si O O O O Si O O O O Si Si O Si Si Si O O Si Si O Si O O O Si O O O Si O Si O O Si O O O Si O O Hf O O O Hf O Hf O O O O O O Hf O O Hf O O O O O Hf O Hf O Hf O Hf O Hf Hf O Hf Hf Hf O Hf O O Hf O O Hf O Hf O Hf O O O O O O O O Hf Hf O Hf O O O O Hf O Hf O O O O O Ta O O O Ta Ta O O O Ta O O O O O Ta O O O O O Ta Ta O Ta Ta O O O O Ta Ta Ta O O O O O O O", "tags": "101110010000011110111100011001100101111000100010100000101101001000011010121221211211122112111121122211222212222121212122112212211112111222211212111111111111111111111111111111111111111111", "positions_angstrom": [[7.161, 6.869, 14.051], [4.267, 9.809, 9.06], [6.488, 2.926, 11.495], [9.596, 1.797, 11.756], [3.572, 9.864, 12.513], [1.011, 0.326, 7.012], [6.202, 9.382, 7.139], [1.06, 0.271, 13.822], [4.406, 6.244, 7.481], [1.91, 1.123, 5.911], [3.037, 5.492, 7.872], [6.726, 3.792, 5.451], [10.164, 8.204, 6.9], [0.076, 4.245, 11.734], [7.792, 3.683, 12.18], [2.043, 1.545, 13.344], [8.773, 10.044, 10.678], [7.624, 4.59, 7.87], [0.907, 9.835, 12.515], [3.02, 1.015, 10.604], [6.989, 1.388, 11.249], [2.215, 8.99, 10.452], [8.337, 10.475, 8.13], [10.288, 6.881, 9.441], [7.386, 8.302, 9.178], [1.81, 3.939, 9.62], [5.514, 9.526, 16.698], [5.408, 3.419, 7.733], [9.9, 5.67, 8.435], [2.228, 8.997, 12.061], [6.333, 8.01, 13.176], [10.489, 1.35, 7.718], [3.357, 1.663, 6.438], [1.404, 4.858, 10.909], [8.288, 2.269, 6.798], [2.725, 5.07, 11.861], [1.03, 6.324, 10.31], [9.554, 2.327, 16.517], [8.143, 8.529, 10.602], [9.252, 4.658, 5.948], [2.946, 2.609, 7.718], [0.332, 9.541, 6.286], [4.928, 0.505, 19.136], [2.288, 4.052, 8.047], [7.985, 3.82, 6.479], [8.599, 2.178, 9.434], [8.517, 1.136, 10.758], [4.647, 9.438, 7.518], [2.804, 10.229, 9.59], [0.233, 6.815, 6.264], [1.908, 10.267, 8.236], [6.268, 4.406, 8.722], [8.918, 1.454, 8.036], [4.84, 5.424, 6.115], [9.403, 3.297, 12.382], [10.433, 8.205, 8.514], [1.801, 9.826, 14.905], [6.279, 3.829, 10.186], [7.622, 9.087, 7.793], [9.245, 7.345, 10.609], [4.16, 0.255, 6.665], [5.475, 5.844, 8.69], [9.187, 1.858, 14.996], [4.175, 7.852, 7.271], [10.364, 5.351, 6.903], [8.543, 8.26, 6.74], [1.026, 4.237, 7.046], [1.54, 9.925, 16.507], [4.998, 2.669, 12.111], [4.233, 2.712, 5.521], [7.142, 8.352, 11.832], [5.255, 3.833, 6.136], [9.241, 5.774, 20.861], [7.254, 0.457, 26.343], [7.615, 2.223, 22.24], [7.257, 3.956, 26.353], [2.003, 0.455, 26.344], [4.678, 3.621, 18.944], [3.298, 9.197, 25.975], [6.289, 5.701, 20.837], [7.695, 5.735, 22.283], [10.024, 2.204, 24.584], [6.095, 0.435, 22.602], [0.892, 2.206, 21.068], [6.264, 2.212, 20.621], [9.695, 7.456, 26.396], [7.302, 5.703, 24.392], [5.031, 3.983, 21.086], [6.209, 3.885, 22.726], [7.299, 9.206, 24.386], [2.301, 5.62, 22.188], [0.932, 0.416, 22.785], [3.442, 7.338, 22.3], [6.126, 7.587, 22.619], [7.303, 2.213, 24.39], [1.398, 5.035, 20.387], [10.144, 3.885, 20.979], [2.051, 5.701, 24.392], [3.301, 2.2, 25.977], [7.255, 7.458, 26.345], [7.571, 9.23, 22.255], [8.706, 3.954, 22.501], [8.55, 9.203, 25.97], [4.771, 9.199, 24.584], [0.637, 0.454, 24.87], [8.551, 2.202, 25.974], [1.003, 9.264, 20.864], [8.551, 5.703, 25.977], [3.299, 5.698, 25.979], [0.636, 7.453, 24.871], [4.444, 7.45, 26.402], [2.774, 4.508, 18.895], [4.449, 3.949, 26.404], [8.658, 0.467, 22.559], [5.885, 7.451, 24.874], [0.934, 7.322, 22.63], [4.773, 5.701, 24.591], [10.184, 0.492, 21.07], [2.002, 7.45, 26.347], [0.64, 3.954, 24.874], [3.505, 4.034, 22.488], [2.342, 9.165, 22.296], [9.695, 0.451, 26.395], [10.022, 9.205, 24.578], [7.487, 4.249, 15.695], [4.443, 0.445, 26.397], [2.053, 2.21, 24.39], [3.432, 0.429, 22.589], [8.951, 2.204, 20.742], [7.927, 8.575, 17.959], [4.944, 7.406, 20.894], [5.89, 3.953, 24.878], [0.898, 4.072, 22.741], [2.321, 2.22, 22.373], [6.264, 9.33, 14.118], [4.775, 2.203, 24.59], [2.049, 9.201, 24.388], [9.698, 3.952, 26.398], [5.884, 0.451, 24.872], [8.676, 7.537, 22.573], [10.127, 7.647, 21.072], [2.006, 3.953, 26.352], [10.048, 3.729, 18.666], [10.023, 5.703, 24.588], [2.857, 6.216, 17.589], [10.568, 7.456, 19.076], [8.813, 4.254, 17.226], [4.884, 4.987, 14.119], [6.35, 9.247, 20.519], [2.08, 5.195, 14.359], [3.986, 7.63, 16.959], [3.412, 6.173, 13.325], [1.843, 3.992, 17.119], [5.519, 1.762, 16.652], [7.267, 0.644, 18.35], [0.716, 2.123, 18.003], [5.63, 6.464, 16.562], [7.345, 3.439, 18.213], [4.719, 1.03, 14.132], [8.713, 6.088, 17.488], [8.969, 9.258, 20.735], [4.79, 0.482, 21.124], [10.163, 0.687, 14.466], [2.715, 9.033, 17.19], [9.482, 3.092, 13.98], [10.499, 0.825, 19.027], [7.67, 1.214, 14.956], [1.369, 5.474, 16.034], [9.709, 7.84, 17.561], [3.807, 5.637, 20.457], [3.673, 1.254, 12.444], [6.382, 9.488, 18.512], [3.878, 9.284, 20.882], [2.242, 7.557, 12.734], [10.214, 4.707, 15.892], [4.985, 7.919, 18.738], [6.323, 5.57, 15.124], [5.971, 2.168, 18.421], [5.987, 0.367, 15.274], [3.534, 7.216, 15.18], [10.544, 9.48, 16.968], [1.677, 1.014, 16.791], [0.46, 7.111, 16.289], [4.926, 7.304, 12.786], [3.852, 2.152, 20.997], [2.155, 2.626, 19.048]]}, "run_times": ["melt and quench of 2 cells with the learned potential PET-MAD, 64 runs (186 atoms): 2,757 to 5,511 s each on 4 vCPUs (AMD EPYC, Intel Xeon).", "r²SCAN relaxation, 128 runs (186 atoms): 140 to 1,916 s each on 16 vCPUs (AMD EPYC, Intel Xeon).", "HSE06 single point, 4 runs (186 atoms): 699 to 1,373 s each on 16 vCPUs (AMD EPYC, Intel Xeon)."]}